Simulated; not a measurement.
{"formula": "C15H15ClO6", "space_group": "P2_1", "property": "refractive index and optical absorption", "method": {"name": "r²SCAN+rVV10 by independent particles, moved to HSE06's gap, without excitons, local fields, phonons or spin–orbit coupling", "program": "dft", "known_error": "In our tests on three crystals of molecules or rare-gas atoms the refractive index was 6 to 9% too high, partly because their relaxed cells are denser than the measured ones."}, "notes": ["Local fields, which are strong in a molecule or a molecular ion, would lower the index most along its bonds, and can halve the birefringence, though they hardly changed a carbonate's.", "The onsets rest on HSE06's gap, which is too narrow in such crystals, and leave out excitons, which lower a real edge and so take back much of that error, or reverse it. In our two tests, that gap lay 0.3 and 0.4 eV above the measured edge of absorption.", "Coordinates of k are in the reciprocal axes of the conventional cell.", "The remaining notes are on the crystal's structure and ground state.", "In a crystal of molecules, the gap in r²SCAN+rVV10 was typically 35 to 45% narrower than by G₀W₀ in our tests."], "structure": {"cell": {"a": 9.197, "b": 8.451, "c": 9.262, "beta": 93.48}, "sites": [["C", "2a", 0.0247, 0, 0.2482], ["C", "2a", 0.0357, 0.1599, 0.9863], ["C", "2a", 0.0932, 0.6591, 0.9426], ["C", "2a", 0.0955, 0.5822, 0.8108], ["C", "2a", 0.1252, 0.4219, 0.3464], ["C", "2a", 0.1518, 0.0006, 0.1749], ["C", "2a", 0.1599, 0.0838, 0.0452], ["C", "2a", 0.2669, 0.1158, 0.698], ["C", "2a", 0.2883, 0.4152, 0.3746], ["C", "2a", 0.3044, 0.0929, 0.9772], ["C", "2a", 0.3105, 0.1935, 0.8406], ["C", "2a", 0.3334, 0.9245, 0.5307], ["C", "2a", 0.3689, 0.3161, 0.1549], ["C", "2a", 0.4258, 0.1728, 0.0764], ["C", "2a", 0.4681, 0.2478, 0.8451], ["H", "2a", 0.018, 0.9376, 0.3498], ["H", "2a", 0.0367, 0.2212, 0.8836], ["H", "2a", 0.0752, 0.3124, 0.3812], ["H", "2a", 0.0817, 0.5201, 0.4072], ["H", "2a", 0.0957, 0.4418, 0.2319], ["H", "2a", 0.1903, 0.7162, 0.9893], ["H", "2a", 0.2232, 0.8777, 0.514], ["H", "2a", 0.2465, 0.9366, 0.2194], ["H", "2a", 0.2453, 0.3008, 0.8487], ["H", "2a", 0.3188, 0.3858, 0.4866], ["H", "2a", 0.3412, 0.5249, 0.3444], ["H", "2a", 0.3526, 0.0143, 0.4496], ["H", "2a", 0.344, 0.9738, 0.9548], ["H", "2a", 0.413, 0.8301, 0.5275], ["H", "2a", 0.481, 0.0897, 0.1506], ["O", "2a", 0.169, 0.1613, 0.6153], ["O", "2a", 0.3432, 0.4402, 0.0935], ["O", "2a", 0.3537, -0.0066, 0.6731], ["O", "2a", 0.3511, 0.2863, 0.2932], ["O", "2a", 0.4665, 0.8016, 0.2522], ["O", "2a", 0.4704, 0.7309, 0.0203], ["Cl", "2a", 0.2526, 0.5897, 0.7152]], "relaxed_in": "r²SCAN+rVV10", "starting_structure": "a measured one from the Crystallography Open Database"}, "values": {"refractive_index_at_long_wavelengths": 1.66, "electronic_permittivity": 2.75, "refractive_index_at_589_nm": 1.68, "refractive_index_at_589_nm_by_polarisation": {"along b": 1.6, "at 45° from c": 1.68, "at 42° from a": 1.77}, "birefringence_at_long_wavelengths": 0.157, "birefringence_at_589_nm": 0.175, "abbe_number": 36, "onset_of_direct_absorption_at_1_per_μm_eV": 5.3, "onset_above_band_gap_eV": 0.01, "onset_of_direct_absorption_at_10_per_μm_eV": 5.42, "direct_absorption_at_589_nm_per_μm": 0, "efficiency_of_an_ideal_solar_cell_0.5_μm_thick_by_direct_absorption_percent": 0.0}, "ground_state": {"method": "r²SCAN+rVV10", "program": "dft", "energy_above_hull_meV_per_atom": 226, "magnetic_order": "none"}, "notes_on_the_results": {"notes": ["Every transition is moved up by 0.90 eV, which makes the least direct gap 5.30 eV, as in HSE06. That is also its band gap, to within 0.02 eV.", "The transition across r²SCAN+rVV10's least direct gap, at the zone-boundary point k = (0.5, 0, −0.5), is weak: its Kane energy 2|p|²/m is 0.27 eV, as a mean over polarisations. The first transition at that point whose mean Kane energy is 1 eV or more lies 0.27 eV higher.", "Some polarisation reaches 1 per μm at 5.30 eV, and at 5.43 eV all of them do, a spread of 0.13 eV. The first polarisation lies nearly perpendicular to the ab plane and the last nearly perpendicular to the bc plane, 74° apart.", "Up to 12 eV, the mean ε₂, smoothed by 0.1 eV, has 5 peaks, of which the lowest in energy and the most prominent are 2.9 at 5.7 eV, 2.7 at 6.2 eV, 1.4 at 7.7 eV and 1.8 at 9.6 eV."]}, "run_times": {"this_property": ["HSE06 single point with band energies (74 atoms, 8 k-points, bands at 4 k-points): 66 s on 32 vCPUs (Intel Xeon).", "r²SCAN+rVV10 single point with independent-particle optics (74 atoms, 24 k-points, 294 bands, k·p interpolation between the k-points): 2.3 min on 16 vCPUs (Intel Xeon).", "r²SCAN+rVV10 single point with independent-particle optics (74 atoms, 24 k-points, 1 k-point for the optics, 111 empty bands): 30 s on 16 vCPUs (AMD EPYC).", "Together these used 79 vCPU-minutes."]}}